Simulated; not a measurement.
{"formula": "RaPm2PdO5", "space_group": "P4/mbm", "property": "relaxed structure and formation energy", "method": {"name": "r²SCAN", "program": "our DFT code", "known_error": "On compounds of trivalent lanthanides with 4f in the core in our tests, it missed measured volumes by 1.5% and five formation enthalpies by 0.1 eV per atom on average."}, "notes": ["DFT took every step of the relaxation. No distortion of lower symmetry was looked for, except any that an order of spins or orbitals brings, so the crystal may be unstable against one.", "The values with spin–orbit coupling rest on a further run, with no atom moved. All the others leave it out.", "The hull is built from a list of measured and predicted phases of these elements, in the same method. Most of those were relaxed by a learned potential and then loosely by DFT, which in a few left the potential's cell as it was.", "The density takes Pm's mass number as 145.", "A label such as O1 counts that element's sites, in the structure's order.", "Our list of phases has no other structure of this formula, so none was compared.", "Nearly all the compounds of Ra from which the hull is built are copies of like elements' compounds, so a missing competing phase is likelier than usual.", "Pm is calculated as trivalent, with its 4f electrons held in the core, so their moment and levels are left out. Its PAW file is pslibrary's, regenerated with an added f projector that was set by agreement with VASP.", "Holding 4f in the core leaves false steps in formation energy from one lanthanide to the next. In our tests against measurement, and relative to La₂O₃, the sesquioxides in plain r²SCAN are bound too weakly by 0.4 eV for each Pr, 0.25 for Nd and 0.1 for Sm, and too strongly by up to 0.1 for Tb to Er and 0.2 for Tm. Gd's and Lu's, with 4f in the valence, are 0.15 and 0.2 too weak on that scale. The steps are smaller in alloys. The energy above the hull mostly cancels these steps. A frozen 4f shell overstates the lanthanides' contraction. In our r²SCAN tests against measured cells, insulators' volumes were typically 2% too large with Pr or Nd and 1 to 2% too small with Dy to Tm, against 0.5% too large with Y, La or Lu.", "The gap in r²SCAN is usually too narrow, but the 4f levels that are left out, above all Pr's and Tb's, can really lie inside a wide gap, and make the real one narrower still.", "Its values with spin–orbit coupling are our DFT code's without it, plus the changes that VASP finds in r²SCAN, since our DFT code can't add it with our PAW files that hold 4f electrons in the core."], "values": {"formation_energy_eV_per_atom": -2.855, "energy_above_hull_meV_per_atom": 0, "band_gap_eV": 2.57, "gap_is_direct": false, "least_direct_gap_eV": 2.65, "density_g_per_cm3": 8.6, "volume_Å3_per_atom": 15.07, "magnetic_order_without_4f_moments": "none", "formation_energy_with_spin_orbit_eV_per_atom": -2.848, "band_gap_with_spin_orbit_eV": 2.55, "least_direct_gap_with_spin_orbit_eV": 2.63, "dimensions_of_bonding": 3, "is_polar": false, "nearest_neighbours_Å": {"Pd–O": 2.01, "Pm–O": 2.32, "Ra–O": 2.97}, "neighbours": {"Ra": "10 O (2 at 2.97 and 8 at 3.02 Å)", "Pm": "8 O (2 at 2.32, 2 at 2.50 and 4 at 2.57 Å)", "Pd": "4 O at 2.01 Å [PdO₄ square, angles 82 to 98°]", "O1": "4 Pm at 2.50 Å and 2 Ra at 2.97 Å", "O2": "1 Pd at 2.01 Å, 3 Pm (1 at 2.32 and 2 at 2.57 Å) and 2 Ra at 3.02 Å"}, "shortest_distances_of_other_pairs_Å": {"Pm–Pm": 3.3, "Ra–Pd": 3.38, "Pm–Pd": 3.4, "Ra–Pm": 3.88}, "lowest_mixture_of_other_formulas": [{"formula": "Pm2O3", "space_group": "Ia-3", "share_of_atoms": 0.556, "formation_energy_eV_per_atom": -3.675, "structure_is_from": "the Materials Project"}, {"formula": "RaPdO2", "space_group": "Cmcm", "share_of_atoms": 0.444, "formation_energy_eV_per_atom": -1.717, "structure_is_by_analogy": true}], "energy_above_that_mixture_meV_per_atom": -51}, "structure": {"cell": {"a": 6.752, "c": 5.948}, "sites": [["Ra", "2a", 0, 0, 0], ["Pm", "4h", 0.173, 0.673, 0.5], ["Pd", "2d", 0, 0.5, 0], ["O", "2b", 0, 0, 0.5], ["O", "8k", 0.3614, 0.8614, 0.2543]], "relaxed_in": "r²SCAN", "before_relaxation": {"source": "a guess, made by putting other elements into another crystal's structure, with its cell estimated from like compounds, by learned potentials and a fit to DFT's volumes", "space_group": "P4/mbm", "cell": {"a": 6.794, "c": 5.927}, "sites": [["Ra", "2a", 0, 0, 0], ["Pm", "4h", 0.1746, 0.6746, 0.5], ["Pd", "2d", 0, 0.5, 0], ["O", "2b", 0, 0, 0.5], ["O", "8k", 0.3603, 0.8603, 0.253]]}}, "notes_on_the_results": {"notes": ["Through its 10 O, Ra shares faces with 8 Pm, edges with 4 Ra and 4 Pd, and corners with 2 Ra and 8 Pm. Through its 8 O, Pm shares faces with 4 Ra and 5 Pm, edges with 2 Pd, and corners with 4 Ra, 2 Pm and 2 Pd. Through its 4 O, Pd shares edges with 4 Ra and 4 Pm, and corners with 4 Pm.", "The formation energy is relative to bcc Ra, double hcp Pm, fcc Pd (ferromagnetic in r²SCAN, unlike the real metal; the moments lower that metal by about 10 meV per Pd atom) and O₂ molecules.", "The relaxed crystal is itself among the listed phases, one built by analogy with a form of BaSm₂PdO₅.", "Promethium and radium have no stable isotopes, so this crystal is radioactive.", "No moments survive from a start with parallel spins.", "The band gap is indirect, from Z to a point near k = (0.28, 0.27, 0.5). The least direct gap lies at a point near k = (0.26, 0.18, 0.5). Here k is in the reciprocal axes of the conventional cell.", "In VASP's r²SCAN, the gap with spin–orbit coupling is 2.54 eV, against 2.57 eV without it."]}, "run_times": {"relaxation_and_ground_state": ["Our DFT code, r²SCAN single point, 2 runs (18 atoms): 45 s (144 k-points) and 72 s (36 k-points, spin-polarised) on 4 vCPUs (Intel Xeon).", "Our DFT code, r²SCAN relaxation (18 atoms, 36 k-points, 8 steps): 2.2 min on 4 vCPUs (Intel Xeon).", "Our DFT code, r²SCAN single point with band energies (18 atoms, 36 k-points, bands at 44 k-points): 10 s on 16 vCPUs (Intel Xeon).", "Our DFT code, r²SCAN single point with band energies, 2 runs (18 atoms, 36 k-points): 25 s (bands at 10 k-points) and 34 s (bands at 21 k-points) on 4 vCPUs (Intel Xeon)."]}}